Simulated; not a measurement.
{"formula": "CsEuZnO3", "space_group": "Cmcm", "property": "Bader charges", "method": {"name": "r²SCAN, with Bader's analysis of the density", "program": "our DFT code", "known_error": "In our tests on over 100 crystals, our DFT code's and VASP's mean charges of an element differed by 0.01 e in the median, and by about 0.3 e at most, in perchlorates, where our DFT code's match a calculation with all the electrons."}, "notes": ["A Bader charge is not an oxidation state: in a salt it's usually smaller, and in an alloy it also counts how the atoms share the space.", "Our own script averages the atoms' charges, and gives any maximum of the density on a bond between two like atoms of a non-metal or metalloid to those atoms.", "The remaining notes are on the crystal's structure and ground state.", "r²SCAN puts Eu's filled 4f levels too high, which narrows the gap of a compound of divalent Eu or closes it, and its volume can be 5% too small. It also binds trivalent Eu too weakly, by about 0.6 eV for each Eu atom beyond its usual error, in our test against measurement.", "Beside the open 4f shell of trivalent Ce, Eu or Yb, the gap in r²SCAN usually opens at the 4f levels, and was 4 to 8 times too narrow in our tests on five oxides.", "r²SCAN can choose the wrong magnetic order, or give one to a crystal that really has none."], "caution": "The crystal's structure or ground state is in some doubt; see the notes after the results.", "values": {"mean_charges_e": {"Cs": 0.84, "Eu": 2.0, "Zn": 1.16, "O": -1.33}, "mean_basin_volumes_Å3": {"Cs": 35.0, "Eu": 15.8, "Zn": 10.8, "O": 17.0}}, "structure": {"cell": {"a": 3.621, "b": 13.175, "c": 9.45}, "sites": [["Cs", "4c", 0, 0.2684, 0.25], ["Eu", "4a", 0, 0, 0], ["Zn", "4c", 0, 0.5429, 0.25], ["O", "4c", 0, 0.9652, 0.25], ["O", "8f", 0, 0.3982, 0.5648]], "relaxed_in": "r²SCAN", "starting_structure": "a calculated one, made by putting other elements into a structure from the Materials Project or the Crystallography Open Database and relaxing it with the learned potential PET-OMat"}, "ground_state": {"method": "r²SCAN", "program": "our DFT code", "energy_above_hull_meV_per_atom": 17, "magnetic_order": "ferromagnetic", "kind_of_order_is_decided_in_this_method": false}, "notes_on_the_results": {"notes": ["The remaining notes are on the crystal's structure and ground state.", "Its Eu has a moment of about 6 μB, which marks it as trivalent, or nearly so. The real trivalent ion has no moment in its ground state, since its orbital moment, which is left out here, cancels its spin. r²SCAN also puts its one empty majority-spin 4f level at or just above the Fermi level, which closes any real gap or makes it far too narrow.", "The magnetic order is undecided, since the lowest states are too close to rank with confidence."]}, "run_times": {"this_property": ["Our DFT code, r²SCAN single point with Bader charges (12 atoms, 160 k-points, spin-polarised): 2.3 min on 4 vCPUs (Intel Xeon)."]}}